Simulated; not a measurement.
{"formula": "Ca3Mn2V3O12", "space_group": "Ia-3d", "property": "lattice thermal conductivity", "of": {"temperature_K": 300}, "method": {"name": "harmonic phonons by finite displacements in r²SCAN+U", "program": "Our DFT code for the forces and phonopy 4.13 for the interpolation, with our own scripts for the force constants and sums", "known_error": "In our tests of r²SCAN, 11 of 136 crystals with a measured structure had an imaginary mode, and in 7 crystals whose lowest mode was at 20i to 73i cm⁻¹, VASP's lay within 9 cm⁻¹ of it."}, "notes": ["The electrons are smeared by 0.15 eV, which weakens any anomaly that comes from the Fermi surface.", "r²SCAN can invent an imaginary mode in a magnetic metal: in our test it gave a stable ferromagnet (hcp Co) a large one, in two programs.", "The k-points can move a metal's low modes far: in our tests a denser mesh raised one by half in one metal, and made a large imaginary one real in another.", "The remaining notes are on the crystal's structure and ground state.", "r²SCAN+U can choose the wrong magnetic order, or give one to a crystal that really has none."], "caution": "Some of these results are doubtful; see the notes after them.", "structure": {"cell": {"a": 12.525}, "sites": [["Ca", "24c", 0.125, 0, 0.25], ["Mn", "16a", 0, 0, 0], ["V", "24d", 0.375, 0, 0.25], ["O", "96h", 0.0359, 0.0549, 0.6574]], "relaxed_in": "r²SCAN+U (U = 1.7 eV on Mn and 1 eV on V)", "starting_structure": "a guess, made by putting other elements into another crystal's structure, and relaxing or resizing it with learned potentials"}, "values": {"conductivity_W_per_m_K": null}, "ground_state": {"method": "r²SCAN+U", "program": "our DFT code", "energy_above_hull_meV_per_atom": 0, "magnetic_order": "ferromagnetic", "kind_of_order_is_decided_in_this_method": false}, "notes_on_the_results": {"notes": ["No conductivity was calculated, since the Boltzmann equation needs every phonon to be real.", "The imaginary modes weren't calculated again with more k-points, although too few can make one where the bands are steep.", "There are imaginary modes at 2 of the 2 wavevectors that were calculated. The lowest calculated mode is 449i cm⁻¹ at Γ. It has 100% of its kinetic energy on O. O moves furthest. So the crystal, as calculated, would distort at 0 K.", "The remaining notes are on the crystal's structure and ground state.", "The magnetic order is undecided, since a search that included doubled cells couldn't be completed, and an order in one may lie lower.", "The V ions lie on a symmetry axis and, by a rough count from the net moment, may have their d level partly filled. Uniform strains that split it led to no clearly lower state, but no run started from a Jahn–Teller distortion that alternates from ion to ion. So r²SCAN+U could have missed a gap that needs such a distortion, or an order of the orbitals or charges.", "The ground state's Fermi level lies about 0.2 eV above a gap of about 1.2 eV, with 4 electrons between them for every 80 atoms.", "The crystal comes out as a metal with its U, which suits insulators: a U favours moments, and an order of charges or orbitals that would open a gap can be missed."]}, "run_times": {"this_property": ["Our DFT code, r²SCAN+U single point, 14 runs (80 atoms, spin-polarised): from 30 s (32 k-points, light settings) to 23 min (54 k-points) on 16 vCPUs, summing to 3.3 h.", "Our DFT code, r²SCAN+U single point, 6 runs (160 atoms, 3×3×3 k-mesh, spin-polarised): 21 to 25 min each on 32 vCPUs, summing to 2.2 h.", "phonopy, phonon spectrum and thermal properties from given force constants (80 atoms): 3 s on 4 vCPUs (Intel Xeon).", "phonopy, phonon density of states from given force constants (80 atoms): 2 s on 4 vCPUs (Intel Xeon).", "Together these used 125 vCPU-hours."]}}